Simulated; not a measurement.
{"formula": "Sr4SeS3", "space_group": "P4/mmm", "property": "Seebeck coefficient against doping and temperature", "of": {"carriers": "electrons"}, "method": {"name": "Boltzmann equation at a constant relaxation time, on r²SCAN's bands with spin–orbit coupling and without rVV10", "program": "The DFT code and BoltzTraP2 26.3.1", "known_error": "In our only tests with gaps over 1 eV in r²SCAN, on three oxides and TiCoSb, whose gaps reach 2.2 eV, it fell short of all 14 measured coefficients, typically by a third. Our checks add no k-points between the lines that a note describes, so a value can occasionally be off by several times what they show, above all where many bands cross near an edge, as in a supercell."}, "notes": ["Each mass is that of one parabolic band with as many electrons and the same conductivity or Seebeck coefficient.", "The values without an axis are for grains of all orientations side by side.", "While one sign of carrier conducts, the coefficient depends on how the relaxation time changes with energy, and not on its length. The second set of values has scattering in proportion to the density of states, which in doped crystals missed measurements by more, nearly always falling short, and sometimes had the wrong sign.", "The highest power factor is sought among the dopings of 10¹⁷ to 10²¹ per cm³ that give the coefficient the carriers' own sign, and leave the Fermi level within 0.5 eV of the gap.", "Doping only moves the Fermi level in the static crystal's bands, which is crude at 10²¹ per cm³. Phonon drag and polarons are left out, and whether the crystal can be so doped or so heated isn't calculated.", "The remaining notes are on the crystal's structure and ground state.", "The gap in r²SCAN+rVV10 is typically 20 to 30% too narrow, by our tests."], "structure": {"cell": {"a": 4.297, "c": 12.145}, "sites": [["Sr", "1a", 0, 0, 0], ["Sr", "1b", 0, 0, 0.5], ["Sr", "2h", 0.5, 0.5, 0.2545], ["Se", "1c", 0.5, 0.5, 0], ["S", "1d", 0.5, 0.5, 0.5], ["S", "2g", 0, 0, 0.2519]], "relaxed_in": "r²SCAN+rVV10", "starting_structure": "a calculated one from the Open Quantum Materials Database"}, "values": {"net_doping_per_cm3": [1e+18, 1e+19, 1e+20, 1e+21], "seebeck_coefficient_microvolt_per_K": {"300 K": [-495, -299, -124, -30], "600 K": [-585, -388, -199, -60], "900 K": [-638, -440, -247, -88]}, "seebeck_coefficient_with_scattering_by_density_of_states_microvolt_per_K": {"300 K": [-448, -255, -90, -16], "600 K": [-538, -342, -157, -36], "900 K": [-591, -393, -203, -57]}, "seebeck_coefficient_by_axis_microvolt_per_K": {"a": {"300 K": [-493, -298, -123, -31], "600 K": [-584, -387, -198, -61], "900 K": [-638, -440, -247, -88]}, "c": {"300 K": [-498, -301, -124, -28], "600 K": [-587, -389, -200, -60], "900 K": [-640, -442, -248, -89]}}, "conductivity_over_relaxation_time_1e18_per_ohm_m_s": {"300 K": [0.068, 0.68, 6.7, 62], "600 K": [0.067, 0.67, 6.6, 62], "900 K": [0.065, 0.65, 6.5, 61]}, "conductivity_over_relaxation_time_by_axis_1e18_per_ohm_m_s": {"a": {"300 K": [0.07, 0.7, 6.8, 63], "600 K": [0.068, 0.68, 6.7, 62], "900 K": [0.066, 0.66, 6.5, 62]}, "c": {"300 K": [0.066, 0.66, 6.6, 62], "600 K": [0.065, 0.65, 6.5, 61], "900 K": [0.064, 0.64, 6.4, 61]}}, "fermi_level_above_the_conduction_band_bottom_eV": {"300 K": [-0.08, -0.02, 0.07, 0.35], "600 K": [-0.22, -0.1, 0.04, 0.34], "900 K": [-0.38, -0.2, 0.0, 0.33]}, "conductivity_mass_in_electron_masses": {"300 K": [0.41, 0.41, 0.42, 0.45], "600 K": [0.42, 0.42, 0.43, 0.46], "900 K": [0.43, 0.43, 0.43, 0.46]}, "seebeck_mass_in_electron_masses": {"300 K": [1.0, 1.0, 1.0, 0.99], "600 K": [1.0, 1.0, 1.0, 1.0], "900 K": [1.0, 1.0, 1.0, 1.0]}, "highest_power_factor_over_relaxation_time_1e10_W_per_m_K2_s": {"300 K": 10, "600 K": 29, "900 K": 52}, "doping_at_that_power_factor_per_cm3": {"300 K": 9e+19, "600 K": 3e+20, "900 K": 4e+20}, "seebeck_coefficient_at_that_power_factor_microvolt_per_K": {"300 K": -131, "600 K": -131, "900 K": -136}, "gap_of_these_bands_eV": 2.67}, "ground_state": {"method": "r²SCAN+rVV10", "program": "dft", "energy_above_hull_meV_per_atom": 9, "magnetic_order": "none"}, "notes_on_the_results": {"notes": ["The bands have a gap of 2.67 eV, against a gap of 2.77 eV without spin–orbit coupling.", "The sums count the calculated bands' states within 1.2 eV of the band edges, with BoltzTraP2's limit on the Fermi function's argument (fd._FD_XMAX) set to 60. For the second set, our script finds the mean squared velocity at each energy in bins of 0.005 meV, on up to eight randomly shifted k-meshes.", "BoltzTraP2 interpolated the bands from 333 k-points that symmetry leaves distinct, and misses further points near the edges by about 1 meV. The crystal's lattice planes lie up to 12.1 Å apart, so each k-point near a band edge was put on a line of 12 across the zone, at right angles to those planes. As a check, the sums were repeated with lines of half as many, and with a Fourier series that is smoother from one line to the next, each time with other random shifts. That changes the given tables of Seebeck coefficients and conductivities by 4% or less, with a coefficient's size taken as at least 86 μV/K and at most 500."]}, "run_times": {"this_property": ["r²SCAN single point, 2 runs (8 atoms): 6 s (50 k-points) and 8 s (243 k-points) on 4 vCPUs (AMD EPYC).", "r²SCAN single point with band energies, 2 runs (8 atoms, 50 k-points): 7 s (bands at 8 k-points) and 9 s (bands at 40 k-points) on 4 vCPUs (AMD EPYC).", "r²SCAN+SOC single point with band energies, 3 runs (8 atoms, 50 k-points): from 7 s (bands at 30 k-points) to 26 s (bands at 84 k-points) on 16 vCPUs, summing to 43 s.", "r²SCAN+SOC single point with band energies (8 atoms, 50 k-points, bands at 186 k-points): 3.2 min on 4 vCPUs (Intel Xeon).", "BoltzTraP2, band interpolation and Boltzmann transport, 3 runs (8 atoms, 13 bands): from 18 s (255 irreducible k-points) to 21 s (333 irreducible k-points) on 4 vCPUs (AMD EPYC), summing to 58 s.", "Together these used 30 vCPU-minutes."]}}